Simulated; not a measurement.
{"formula": "Nb2SnC", "space_group": "P6_3/mmc", "property": "the elastic constants, and the bulk, shear and Young's moduli, in a hybrid", "method": {"name": "small strains in a hybrid, starting from the crystal as relaxed in PBE0", "program": "dft", "run_in": "PBE0", "as_run": ["The DFT code strained the relaxed crystal in PBE0. Its stresses are corrected for a coarse k-mesh by runs of r²SCAN. r²SCAN has next to no gap there, so a second coarse mesh checks that correction. With unscreened exchange a metal's shear constants may be further off."], "in_general": "The crystal is strained slightly along each independent direction, in the hybrid that relaxed it and its own magnetic order. Each cell's atoms are relaxed on a coarse k-mesh, and r²SCAN's change of stress on a fine one corrects for that, except in a magnetic or correlated insulator, or where a strain nearly closes r²SCAN's gap. The moduli are Hill's means at 0 K. The DFT code relaxes the crystal and each strained cell's atoms, and gives the stresses. Our own scripts combine them and fit the constants.", "caveats": ["Those differ slightly, which adds to the error of any difference between the runs, and can by itself fail a check."]}, "caution": "Some of these results are doubtful; see the notes after them.", "values": {"bulk_modulus_in_GPa": 185, "shear_modulus_in_GPa": 102, "Young's_modulus_in_GPa": 259}, "structure": {"cell": {"a": 3.245, "c": 13.698}, "sites": [["Nb", "4f", "1/3", "2/3", 0.5826], ["Sn", "2c", "1/3", "2/3", 0.25], ["C", "2a", 0, 0, 0]], "relaxed_in": "PBE0", "starting_structure": "a calculated one from the Materials Project"}, "notes_on_the_results": {"notes": ["The DFT code strained the relaxed crystal in PBE0. Its stresses are corrected for a coarse k-mesh by runs of r²SCAN. r²SCAN has next to no gap there, so a second coarse mesh checks that correction. With unscreened exchange a metal's shear constants may be further off.", "Elastic constants in GPa (atoms relaxed under strains of about 2%, x along a and y in the plane of a and b): C₁₁ = 298, C₁₂ = 110, C₁₃ = 138, C₃₃ = 303, C₄₄ = 129.", "A polycrystal, by Hill's mean: bulk modulus 185 GPa, shear modulus 102 GPa, Young's modulus 259 GPa, Poisson's ratio 0.27.", "With 243 k-points on the coarse mesh in place of 128, the bulk and shear moduli are 185 and 94.8 GPa, and single strains' stiffnesses move by up to 24%.", "Held at PBE0's lattice and not its own, and with its atoms relaxed, r²SCAN gives a bulk modulus of 187 GPa and a shear modulus of 89.1 GPa."], "on_the_method": {"caveats": ["With 243 k-points on the coarse mesh in place of 128, the bulk and shear moduli are 185 and 94.8 GPa, and single strains' stiffnesses move by up to 24%."]}}, "run_times": {"this_calculation": ["r²SCAN relaxation in a fixed cell for the elastic constants, 5 runs (8 atoms, 2,205 k-points): from 12 s (3 steps) to 3.6 min (5 steps) on 16 vCPUs, summing to 6.4 min.", "PBE0 relaxation in a fixed cell for the elastic constants, 4 runs (8 atoms, 128 k-points): from 37 s (3 steps) to 3.8 min (5 steps) on 16 vCPUs, summing to 11 min.", "r²SCAN single point for the elastic constants, 8 runs (8 atoms): from 4 s (128 k-points) to 7 s (243 k-points) on 4 vCPUs, summing to 42 s.", "r²SCAN single point for the elastic constants, 2 runs (8 atoms, 2,205 k-points): 11 s each on 4 vCPUs (AMD EPYC).", "r²SCAN single point for the elastic constants, 2 runs (8 atoms, 2,205 k-points): 10 to 15 s each on 16 vCPUs (AMD EPYC).", "PBE0 single point for the elastic constants, 4 runs (8 atoms, 243 k-points): 57 s to 1.8 min each on 16 vCPUs, summing to 5.0 min.", "Together these used 6.1 vCPU-hours."]}}